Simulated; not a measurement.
{"formula": "Na2CdGeF8", "space_group": "Cmmm", "property": "band gap", "method": {"name": "HSE06, without phonons or spin–orbit coupling, but for the values that name the coupling", "program": "dft"}, "notes": ["Coordinates of k are in the reciprocal axes of the conventional cell."], "values": {"band_gap_eV": 6.32, "gap_type": "indirect", "valence_top_at": "zone-boundary point k = (0.5, 0.5, 0.5)", "conduction_bottom_at": "Γ", "least_direct_gap_eV": 7.02, "least_direct_gap_at": "Γ", "band_gap_with_spin_orbit_eV": 6.32}, "structure": {"cell": {"a": 6.861, "b": 7.05, "c": 6.755}, "sites": [["Na", "4k", 0, 0, 0.2558], ["Cd", "2b", 0.5, 0, 0], ["Ge", "2c", 0.5, 0, 0.5], ["F", "4g", 0.2012, 0, 0], ["F", "4h", 0.2388, 0, 0.5], ["F", "8n", 0, 0.3222, 0.3059]], "relaxed_in": "r²SCAN", "starting_structure": "a calculated one from the Alexandria database"}, "ground_state": {"method": "r²SCAN", "program": "dft", "energy_above_hull_meV_per_atom": 65, "band_gap_eV": 4.95, "magnetic_order": "none"}, "notes_on_the_results": {"notes": ["Spin–orbit coupling doesn't change the gap in r²SCAN on this structure, and so is taken not to change HSE06's."], "on_the_method": {"known_error": "In our tests on 19 halides to which it gave over 6 eV, HSE06 was 2 eV narrower than the measured gap on average."}}, "run_times": {"this_property": ["HSE06 single point with band energies (12 atoms, 32 k-points, bands at 1 k-point): 22 s on 16 vCPUs (Intel Xeon).", "r²SCAN+SOC single point with band energies (12 atoms, 72 k-points, with a search for the band edges over many further k-points): 14 s on 16 vCPUs (Intel Xeon).", "Together these used 9.6 vCPU-minutes.", "Of these, the runs added for a study of the band edges with spin–orbit coupling (methods run: r²SCAN+SOC) used 3.7 vCPU-minutes.", "A calculation may also rest on runs that weren't added for it."]}}